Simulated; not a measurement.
{"formula": "Li6Rh2O7", "space_group": "P-1", "property": "orbital make-up of the electronic states", "method": {"name": "r²SCAN, with Löwdin's projections of the states", "program": "our DFT code", "known_error": "In our tests on 61 crystals, our DFT code and VASP agreed within 0.05 eV on a centre and 1 point on a share nine times in ten, but another choice of orbitals often changes a share by 10 to 60% of itself, and typically moves a centre by 0.1 eV, or by 0.3 for an early metal's d and 0.7 for a metal's p."}, "notes": ["Our DFT code projects the states on free atoms' orbitals, made orthogonal by Löwdin's method, and our own script averages over energy, so counts and shares are approximate.", "A shell's centre is the mean energy of the middle 80% of its filled states, over all its element's atoms, and its marks are the means around their 10% and 90% points. Its count includes its share of the bonds, so a formally empty shell has one too.", "What a shell has below the lowest energy that is counted, as in the 2s bands of N, O and F, is left out, so its count can be short.", "Energies are from the valence-band top, and states are counted down to −12 eV. A shell may have gaps between its marks, so its centre is a mean and needn't be a level. Weight in a distant band can pull a mark far out, and the centre too.", "The shares of the highest filled and the lowest empty state are means over any states that are degenerate with them. Those within 0.3 eV can differ, since a flatter band nearby can outweigh that state.", "The rest of the states lies in shells that aren't named, such as most elements' outer s, or in no orbital, as between the atoms. Most metals' empty p shells aren't projected on, so their neighbours' counts and shares take in part of that weight.", "The remaining notes are on the crystal's structure and ground state.", "r²SCAN can choose the wrong magnetic order, or give one to a crystal that really has none."], "caution": "The crystal's structure or ground state is in some doubt; see the notes after the results.", "values": {"filled_shells": {"Rh 4d": {"electrons_per_atom": 7.0, "centre_eV": -3.56, "lower_mark_eV": -6.5, "upper_mark_eV": -0.5}, "O 2p": {"electrons_per_atom": 5.1, "centre_eV": -3.58, "lower_mark_eV": -6.2, "upper_mark_eV": -1.2}}, "shares_within_0.3_eV_of_the_valence_band_top_percent": {"Rh 4d": 53, "O 2p": 44, "the rest": 3}, "shares_within_0.3_eV_of_the_conduction_band_bottom_percent": {"Rh 4d": 56, "O 2p": 40, "the rest": 4}, "shares_of_the_highest_filled_state_percent": {"O 2p": 49, "Rh 4d": 49, "the rest": 3}, "shares_of_the_lowest_empty_state_percent": {"Rh 4d": 61, "O 2p": 36, "the rest": 3}, "other_spins_edge_below_the_valence_band_top_eV": 0.25, "other_spins_edge_above_the_conduction_band_bottom_eV": 1.44, "top_and_bottom_have_opposite_spins": false}, "structure": {"cell": {"a": 5.02, "b": 5.113, "c": 5.857, "alpha": 73.42, "beta": 88.79, "gamma": 76.95}, "sites": [["Li", "2i", 0.1434, 0.2928, 0.1755], ["Li", "2i", 0.1463, 0.3109, 0.6759], ["Li", "2i", 0.4172, 0.7272, 0.5586], ["Rh", "2i", 0.3597, 0.7615, 0.0645], ["O", "1a", 0, 0, 0], ["O", "2i", 0.2369, 0.5319, 0.3649], ["O", "2i", 0.2732, 0.5076, 0.8791], ["O", "2i", 0.4951, -0.0034, 0.2385]], "relaxed_in": "r²SCAN", "starting_structure": "a calculated one from the Open Quantum Materials Database"}, "ground_state": {"method": "r²SCAN", "program": "our DFT code", "energy_above_hull_meV_per_atom": 23, "magnetic_order": "ferromagnetic", "kind_of_order_is_decided_in_this_method": false}, "notes_on_the_results": {"notes": ["The remaining notes are on the crystal's structure and ground state.", "The magnetic order is undecided, since the lowest states are too close to rank with confidence.", "Without a U, the gap in r²SCAN of a compound with moments on an open d shell can be several times too narrow.", "The ground state leaves out spin–orbit coupling, which is strong on Rh, and can change or remove the moments, and with them the order and any gap."]}, "run_times": {"this_property": ["Our DFT code, r²SCAN single point with density of states (15 atoms, 180 k-points, 1,440-point k-mesh for the density of states, spin-polarised): 74 s on 16 vCPUs (Intel Xeon)."]}}